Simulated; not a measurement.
{"formula": "La2SiO5", "space_group": "C2/c", "property": "vacancy", "of": {"defect": "La vacancy", "site": ["La", "8f", 0.1461, 0.1235, 0.8313], "charge": 0}, "method": {"name": "r²SCAN supercell, relaxed in a fixed cell", "program": "dft", "known_error": "In 25 pure metals the vacancy's energy was 0.3 eV from the measured one on average and up to 1.1 eV off, and five vacancies other than O's in compounds with a gap were 0.2 to 1.1 eV too low; no alloy or metallic compound was checked, and of magnetic compounds only two oxides, whose O vacancies were 0.3 and 0.9 eV too high."}, "notes": ["It is in a supercell of 96 atoms that repeats every 11.1 Å.", "In the compound the chemical potential of La is at most its element's, and wherever it is lower, the vacancy costs less by as much.", "Only the neutral defect was calculated, though in a crystal with a gap a charged one may cost less.", "An element's sites are numbered in the order in which the structure lists them.", "The remaining notes are on the crystal's structure and ground state.", "The gap in r²SCAN is typically 20 to 30% too narrow, by our tests."], "caution": "Some of these results are doubtful; see the notes after them.", "values": {"formation_energy_with_its_atom_put_in_its_element_eV": 12.66, "the_same_with_no_atom_moved_eV": 15.81, "element_as": "double hcp La (space group P6_3/mmc)", "change_of_net_moment_muB": 1.0}, "structure": {"cell": {"a": 14.846, "b": 7.052, "c": 11.072, "beta": 121.6}, "sites": [["La", "8f", 0.0369, 0.2495, 0.4628], ["La", "8f", 0.1461, 0.1235, 0.8313], ["Si", "8f", 0.1787, 0.4153, 0.3126], ["O", "8f", 0.0167, 0.0891, 0.8947], ["O", "8f", 0.0964, 0.5143, 0.1589], ["O", "8f", 0.118, 0.2203, 0.3124], ["O", "8f", 0.1913, 0.4448, 0.9386], ["O", "8f", 0.2067, 0.13, 0.6649]], "relaxed_in": "r²SCAN", "starting_structure": "a calculated one from the Alexandria database"}, "ground_state": {"method": "r²SCAN", "program": "dft", "energy_above_hull_meV_per_atom": 23, "magnetic_order": "none"}, "notes_on_the_results": {"notes": ["Of the sites that DFT relaxed, the cheapest is La2.", "Relaxing moves the nearest atoms: 6 O by 0.12 to 0.88 Å outwards. The distances that shorten by 0.4 Å or more, to under 3.6 Å, are 1 La–O from 3.26 to 2.51 Å, 1 La–O from 3.26 to 2.64 Å, 1 La–O from 3.76 to 2.73 Å, 2 La–O from 3.26 to 2.78 Å, 1 O–O from 2.91 to 1.33 Å, 1 La–Si from 3.70 to 3.27 Å and 4 more, which may include new bonds. Further out, 2 La move by 0.6 to 0.7 Å.", "The crystal's gap in r²SCAN is 5.13 eV, and the vacancy leaves 1.0 empty states in it, about 0.7 eV above the valence band. Further empty levels lie down to about 0.2 eV under the conduction band, and its filled levels lie up to about 0.1 eV above the valence band.", "Many real oxides, nitrides and halides trap a hole on one or two anions beside a cation's vacancy, and a functional without exact exchange tends to spread it. So such a vacancy's empty levels may lie much deeper in the gap, and nothing here shows that it is a shallow acceptor.", "A learned potential (PET-OMat) gave DFT its first guesses. It also pushed the atoms around this vacancy to look for other minima, and the lowest that it reached in that way led DFT to a higher form. From the undistorted crystal, DFT reached the same energy. Eight further starting structures for DFT had a new bond between two of the vacancy's anions. Those gave no clearly lower form. Also relaxed: La2 from a pushed guess, 0.08 eV higher (its largest move is O's 1.60 Å, its shortest new contact is O–O at 1.33 Å and its highest filled level lies about 0.3 eV above the valence band); La1 from its first guess, 0.10 eV higher (its largest move is O's 1.04 Å and its shortest new contact is O–O at 1.32 Å); La2 from a starting structure with bonded anions, 0.17 eV higher (its largest move is O's 1.29 Å, its shortest new contact is O–O at 1.32 Å and its highest filled level lies about 0.4 eV above the valence band); La2 from a starting structure with bonded anions, 1.50 eV higher; La1 from the undistorted crystal, 1.78 eV higher; La2 from a starting structure with bonded anions, 2.13 eV higher; La1 from a starting structure with bonded anions, 2.21 eV higher; La1 from a starting structure with bonded anions, 2.68 eV higher; La2 from a starting structure with bonded anions, 2.97 eV higher; La1 from a starting structure with bonded anions, 3.04 eV higher.", "The remaining notes are on the crystal's structure and ground state.", "The crystal lies 23 meV per atom above another structure of this formula, one from the Materials Project in space group P2_1/c."]}, "run_times": {"this_property": ["The learned potential PET-OMat, relaxations of a supercell with a vacancy (95 atoms, 2 defect positions): 2.9 min on 16 vCPUs (Intel Xeon).", "r²SCAN relaxation in a fixed cell, 29 runs (4 k-points): from 40 s (95 atoms, 7 steps) to 4.2 min (95 atoms, spin-polarised, 20 steps) on 16 vCPUs (AMD EPYC), summing to 47 min.", "r²SCAN single point, 35 runs: from 12 s (32 atoms, 54 k-points) to 2.2 min (95 atoms, 18 k-points, spin-polarised) on 16 vCPUs (AMD EPYC), summing to 31 min.", "r²SCAN single point (32 atoms, 12 k-points): 16 s on 4 vCPUs (AMD EPYC).", "Together these used 22 vCPU-hours.", "Its runs, timed or not, include those on the perfect crystal, but not any shared ones behind its element's energy."]}}